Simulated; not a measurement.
{"formula": "Ag2MgPdF6", "space_group": "C2/m", "property": "band gap under pressure", "method": {"name": "r²SCAN, from cells of slightly less and more volume with the shape and atoms relaxed, at 0 K", "program": "dft", "known_error": "In our tests of r²SCAN on nine mostly stiff crystals without moments, the gap's dE/d ln V was on average 1.0 eV from the measured one and its dE/dP 7 meV per GPa, though a soft crystal's error per GPa can be many times that."}, "notes": ["The remaining notes are on the crystal's structure and ground state.", "r²SCAN puts Cu's and Ag's filled d levels too high, so such a compound's gap is typically 1 to 2 eV too narrow, and can close."], "caution": "Some of these results are doubtful; see the notes after them.", "structure": {"cell": {"a": 10.553, "b": 5.428, "c": 4.789, "beta": 106.04}, "sites": [["Ag", "4i", 0.282, 0, 0.7692], ["Mg", "2a", 0, 0, 0], ["Pd", "2d", 0, 0.5, 0.5], ["F", "4i", 0.1695, 0, 0.2862], ["F", "8j", 0.0799, 0.2562, 0.8008]], "relaxed_in": "r²SCAN", "starting_structure": "a calculated one from the Alexandria database"}, "values": {"gap_slope_with_pressure_meV_per_GPa": -34.4, "gap_slope_with_log_volume_eV": 2.24, "least_direct_gap_slope_with_log_volume_eV": 2.24, "hydrostatic_bulk_modulus_GPa": 65.2}, "ground_state": {"method": "r²SCAN", "program": "dft", "energy_above_hull_meV_per_atom": 29, "band_gap_eV": 1.47, "magnetic_order": "none"}, "notes_on_the_results": {"notes": ["With 2% less and more volume (steps of 0.02 in ln V), and the shape and atoms relaxed, the pressure changes by +1.39 and −1.22 GPa, which is a bulk modulus of 65.2 GPa. Each 1% of volume changes a by 0.51%, b by 0.25% and c by 0.38%, and the angles too.", "The r²SCAN gap changes by −44 meV when squeezed and by +46 meV when stretched, so dE/d ln V is 2.24 eV and dE/dP is −34.4 meV per GPa.", "The least direct gap changes by −43 meV when squeezed and by +46 meV when stretched, so its dE/d ln V is 2.24 eV and its dE/dP is −34.4 meV per GPa.", "In this method a strain lowers the structure's energy, so it is mechanically unstable, and these results are for it with its symmetry kept."]}, "run_times": {"this_property": ["r²SCAN relaxation in a fixed cell, 7 runs (10 atoms, 300 k-points): from 8 s (1 step) to 14 s (4 steps) on 16 vCPUs (AMD EPYC), summing to 86 s.", "r²SCAN single point with band energies, 3 runs (10 atoms, 75 k-points): from 9 s to 14 s (both of those: bands at 80 k-points) on 4 vCPUs (AMD EPYC), summing to 33 s.", "Together these used 25 vCPU-minutes."]}}